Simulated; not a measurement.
{"formula": "CsCdBr3", "space_group": "P6_3/mmc", "property": "orbital make-up of the electronic states", "method": {"name": "r²SCAN+rVV10, with Löwdin's projections of the states", "program": "our DFT code", "known_error": "In our tests on 61 crystals, our DFT code and VASP agreed within 0.05 eV on a centre and 1 point on a share nine times in ten, but another choice of orbitals often changes a share by 10 to 60% of itself, and typically moves a centre by 0.1 eV, or by 0.3 for an early metal's d and 0.7 for a metal's p."}, "notes": ["Our DFT code projects the states on free atoms' orbitals, made orthogonal by Löwdin's method, and our own script averages over energy, so counts and shares are approximate.", "A shell's centre is the mean energy of the middle 80% of its filled states, over all its element's atoms, and its marks are the means around their 10% and 90% points. Its count includes its share of the bonds, so a formally empty shell has one too.", "In our tests against measurement (in arXiv:1505.05245 and arXiv:2007.11150), r²SCAN put the d states of Zn and Cd 1.6 to 3.2 eV too high.", "Energies are from the valence-band top, and states are counted down to −17 eV. A shell may have gaps between its marks, so its centre is a mean and needn't be a level. Weight in a distant band can pull a mark far out, and the centre too.", "The shares of the highest filled and the lowest empty state are means over any states that are degenerate with them. Those within 0.3 eV can differ, since a flatter band nearby can outweigh that state.", "The empty d shell of Cs isn't projected on, so the other atoms' shares take in part of that weight.", "These states are calculated without spin–orbit coupling, which would split Br 4p and Cs 5p.", "The remaining notes are on the crystal's structure and ground state.", "The gap of a halide in r²SCAN+rVV10 is typically 25 to 35% too narrow, by our tests."], "caution": "Some of these results are doubtful; see the notes after them.", "structure": {"cell": {"a": 7.637, "c": 6.656}, "sites": [["Cs", "2c", "1/3", "2/3", 0.25], ["Cd", "2a", 0, 0, 0], ["Br", "6h", 0.8321, 0.6642, 0.25]], "relaxed_in": "r²SCAN+rVV10", "starting_structure": "a measured one from the Crystallography Open Database"}, "values": {"filled_shells": {"Cs 5p": {"electrons_per_atom": 6.0, "centre_eV": -6.73, "lower_mark_eV": -6.8, "upper_mark_eV": -6.7}, "Cd 4d": {"electrons_per_atom": 10.0, "centre_eV": -7.17, "lower_mark_eV": -7.4, "upper_mark_eV": -6.9}, "Br 4p": {"electrons_per_atom": 5.7, "centre_eV": -1.29, "lower_mark_eV": -3.0, "upper_mark_eV": -0.4}}, "shares_within_0.3_eV_of_the_valence_band_top_percent": {"Br 4p": 96, "Cd 4d": 3, "the rest": 1}, "shares_within_0.3_eV_of_the_conduction_band_bottom_percent": {"Br 4p": 21, "the rest": 79}, "shares_of_the_highest_filled_state_percent": {"Br 4p": 95, "Cd 4d": 4}, "shares_of_the_lowest_empty_state_percent": {"Br 4p": 17, "the rest": 83}}, "ground_state": {"method": "r²SCAN+rVV10", "program": "our DFT code", "energy_above_hull_meV_per_atom": 0, "magnetic_order": "none"}, "notes_on_the_results": {"notes": ["The highest energy at which Cs 5p holds most of the states is −6.66 eV, and the next band begins 2.60 eV above that.", "The rest of the states lies in shells that aren't named, such as most elements' outer s, or in no orbital, as between the atoms. At the conduction-band bottom it is so large that the named shells are a poor description. Most metals' empty p shells aren't projected on, so their neighbours' counts and shares take in part of that weight.", "The remaining notes are on the crystal's structure and ground state.", "The crystal's relaxation began in space group P6_3mc with 10 atoms in the primitive cell, and ended within 0.03 Å of the higher symmetry of space group P6_3/mmc."]}, "run_times": {"this_property": ["Our DFT code, r²SCAN+rVV10 single point with density of states (10 atoms, 4×4×4 k-mesh, 9×9×9 k-mesh for the density of states): 20 s on 16 vCPUs (AMD EPYC)."]}}